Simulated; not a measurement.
{"formula": "HfIr6Zn5", "space_group": "Cmmm", "property": "optical response and colour of a metal", "method": {"name": "r²SCAN", "program": "dft", "known_error": "In our tests on 21 metals, its reflectance near 633 nm missed the measured one by 4 percentage points in the median, but by 19 to 28 in copper, TiN and AuAl₂, and in an earlier test by 38 in VN."}, "notes": ["The spectrum is that of independent particles, without local fields or spin–orbit coupling. The free electrons' damping isn't calculated, but taken as 0.1 eV. The transitions between bands are smeared by 0.1 eV, and their lifetimes, which would smooth peaks and dips, are left out.", "A reflectance is a flat surface's at normal incidence, and the colour is that of its mirror reflection in daylight. They and ε are means over polarisations. The film is free-standing and has that mean ε, and the sunlight is AM1.5G. The sphere is far smaller than the wavelength, and a value for a range is a mean over photon energy.", "The lowest plasmon is taken as the first energy at which ε₁ rises through zero with an ε₂ under 2, or under 5 if that zero is sharp. The strongest peak of energy loss can lie far higher. Over 8 eV ε₁ often grazes zero, so the plasmon can be many eV wide, and another zero could have counted. Its energy hasn't been tested against measurement."], "values": {"unscreened_plasma_energy_of_free_electrons_eV": 5.71, "least_unscreened_plasma_energy_over_polarisations_eV": 5.43, "polarisation_of_plasmon_and_onset": "along a", "lowest_plasmon_eV": 19.6, "interband_onset_eV": null, "reflectance_percent": {"450 nm": 46, "550 nm": 46, "633 nm": 46, "650 nm": 46}, "permittivity_at_633_nm": {"ε1": 2.4, "ε2": 15}, "interband_ε2": {"0.5 eV": 61, "0.75 eV": 34, "1 eV": 18, "1.25 eV": 13, "1.5 eV": 12, "2 eV": 15, "3 eV": 14, "5 eV": 8.5}, "colour_CIELAB": {"L*": 74, "a*": 0, "b*": 0, "C*": 0}, "sunlight_absorbed_by_an_opaque_piece_percent": 41, "daylight_through_a_10_nm_film_percent": 29, "width_of_hyperbolic_range_eV": 0.0, "absorption_of_a_small_sphere_in_water_um2_per_um3": {"400 to 700 nm": 15, "700 to 1350 nm": 7.8}, "mean_interband_ε2_from_800_to_2500_nm": 24}, "structure": {"cell": {"a": 4.311, "b": 12.875, "c": 6.112}, "sites": [["Hf", "2a", 0, 0, 0], ["Ir", "4l", 0, 0.5, 0.2616], ["Ir", "8n", 0, 0.1714, 0.255], ["Zn", "2d", 0, 0, 0.5], ["Zn", "4i", 0, 0.335, 0], ["Zn", "4j", 0, 0.3353, 0.5]], "relaxed_in": "r²SCAN", "starting_structure": "a calculated one from the Alexandria database"}, "ground_state": {"method": "r²SCAN", "program": "dft", "energy_above_hull_meV_per_atom": 62, "magnetic_order": "none"}, "notes_on_the_results": {"notes": ["The free electrons' plasma energy is 5.71 eV (6.1 along a, 5.5 along b and 5.4 along c). The plasmon is given for light polarised along a, where the crystal conducts best. That polarisation's ε₁ first rises through zero at 1.72 eV, but with an ε₂ of 13 that is too damped to count as a plasmon. The lowest zero that is sharp, or has little loss, is the plasmon at 19.60 eV.", "Up to 8 eV, the mean ε₂ of the transitions between bands has a local peak of 15 at 2.5 eV. For light polarised along a, the ε₂ of the transitions between bands is already over 1 at 0.3 eV, the lowest energy that is looked at, so no onset is given. A clear window, in which it stays under 1 just above the plasmon, is looked for only where the plasmon lies under 5 eV.", "At 633 nm, depending on the polarisation, it reflects 45% along a, 46% along b and 47% along c, a contrast of 2 points.", "The absorption of a small sphere of it in water has no strong, clear peak between 0.5 and 5 eV, but rises to 53 μm² per μm³ by 5 eV. The sphere's plasmon needs ε₁ near −3.5 and a small ε₂.", "From 4.90 eV to 6.41 eV, ε₁ is negative for one polarisation and positive for another, and that is the widest of several such stretches. But to count as hyperbolic it has to be larger in size than ε₂ in both, and no such range is 0.05 eV wide. Within that stretch it comes nearest at 5.27 eV, where ε is −1.1 + 8.6i along a, 1.2 + 9.2i along b and 0.49 + 8.2i along c."]}, "run_times": {"this_property": ["r²SCAN single point with independent-particle optics (12 atoms, 360 k-points, 180-point k-mesh for the optics, 184 bands, k·p interpolation between the k-points): 3.9 min on 4 vCPUs (Intel Xeon)."]}}